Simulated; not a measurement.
{"formula": "Ag6ZnAl5", "space_group": "C2/m", "property": "Bader charges", "method": {"name": "r²SCAN, with Bader's analysis of the density", "program": "our DFT code", "known_error": "In our tests on over 100 crystals, our DFT code's and VASP's mean charges of an element differed by 0.01 e in the median, and by about 0.3 e at most, in perchlorates, where our DFT code's match a calculation with all the electrons."}, "notes": ["Sites are numbered by element in the order of the structure's list, and are given only where an element's atoms differ by 0.05 e or more.", "A Bader charge is not an oxidation state: in a salt it's usually smaller, and in an alloy it also counts how the atoms share the space.", "Our own script averages the atoms' charges, and gives any maximum of the density on a bond between two like atoms of a non-metal or metalloid to those atoms.", "Electrons between the atoms, as in an electride, count as an atom's unless the density has a maximum there."], "structure": {"cell": {"a": 14.159, "b": 5.75, "c": 4.902, "beta": 104}, "sites": [["Ag", "4g", 0, 0.2509, 0], ["Ag", "8j", 0.167, 0.2503, 0.7603], ["Zn", "2c", 0, 0, 0.5], ["Al", "2d", 0, 0.5, 0.5], ["Al", "4i", 0.1652, 0, 0.2655], ["Al", "4i", 0.3326, 0, 0.734]], "relaxed_in": "r²SCAN", "starting_structure": "a calculated one from the Alexandria database"}, "values": {"mean_charges_e": {"Ag": -0.73, "Zn": 0.11, "Al": 0.86}, "charges_of_unlike_sites_e": {"Ag1": -0.69, "Ag2": -0.75, "Al1": 0.92, "Al2": 0.86, "Al3": 0.82}, "mean_basin_volumes_Å3": {"Ag": 19.7, "Zn": 14.3, "Al": 12.2}}, "ground_state": {"method": "r²SCAN", "program": "our DFT code", "energy_above_hull_meV_per_atom": 38, "magnetic_order": "none"}, "notes_on_the_results": {"notes": ["The remaining notes are on the crystal's structure and ground state.", "The crystal's relaxation began in space group P-1 with 12 atoms in the primitive cell, and ended within 0.03 Å of the higher symmetry of space group C2/m."]}, "run_times": {"this_property": ["Our DFT code, r²SCAN single point with Bader charges (12 atoms, 480 k-points): 16 s on 16 vCPUs (AMD EPYC)."]}}